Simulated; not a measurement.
{"formula": "Sr6PtAu2", "space_group": "Pnnm", "property": "Bader charges", "method": {"name": "r²SCAN, with Bader's analysis of the density", "program": "our DFT code", "known_error": "In our tests on over 100 crystals, our DFT code's and VASP's mean charges of an element differed by 0.01 e in the median, and by about 0.3 e at most, in perchlorates, where our DFT code's match a calculation with all the electrons."}, "notes": ["A Bader charge is not an oxidation state: in a salt it's usually smaller, and in an alloy it also counts how the atoms share the space.", "Our own script averages the atoms' charges, and gives any maximum of the density on a bond between two like atoms of a non-metal or metalloid to those atoms.", "Electrons between the atoms, as in an electride, count as an atom's unless the density has a maximum there.", "The values leave out spin–orbit coupling."], "structure": {"cell": {"a": 7.206, "b": 7.715, "c": 13.197}, "sites": [["Sr", "4g", 0.2272, 0.326, 0], ["Sr", "8h", 0.2386, 0.8371, 0.1606], ["Pt", "2a", 0, 0, 0], ["Au", "4f", 0, 0.5, 0.177]], "relaxed_in": "r²SCAN", "starting_structure": "a calculated one from the Alexandria database"}, "values": {"mean_charges_e": {"Sr": 1.1, "Pt": -2.38, "Au": -2.1}, "mean_basin_volumes_Å3": {"Sr": 31.9, "Pt": 55.5, "Au": 59.8}}, "ground_state": {"method": "r²SCAN", "program": "our DFT code", "energy_above_hull_meV_per_atom": 12, "magnetic_order": "none"}, "run_times": {"this_property": ["Our DFT code, r²SCAN single point with Bader charges (18 atoms, 120 k-points): 47 s on 16 vCPUs (Intel Xeon)."]}}